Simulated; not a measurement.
{"film": "amorphous Ga–Zn oxide (Ga:Zn = 1:2)", "defect": "an oxygen vacancy", "method": "Plane-wave PAW DFT in VASP 6.6.1, with the potentials In_d, Ga_d_GW, Zn, O and H, at 450 eV, in a periodic amorphous cell of about 72 metal atoms, made self-consistent at the one k-point (¼, ¼, ¼). Each run begins with a rough one in PBEsol, which in a charged cell gives a BRMIX warning, as it starts from neutral atoms. Every run is a single point at a structure that r²SCAN relaxed in our DFT code, in a cell that a learned potential had quenched. A defect's structure is a minimum from a search about one site. It needn't be the lowest there, nor its charge the stable one. The cell has one defect for about 100 O, and a uniform background cancels any charge. Its O are matched to the perfect film's by the least movement, which also names any vacant site, and a distance from the defect is from the nearest of that site and its H. r²SCAN and LAK are meta-GGAs, and HSE06 is a screened hybrid. A quadrupole coupling, as NMR sees it, is C_Q = eQV_zz/h, where V_zz is the largest principal value in size of the electric field gradient at the nucleus, with the atoms at rest and no spin. η is that tensor's asymmetry, from 0 to 1, and near 1 the sign of C_Q means little. Q is 2.85783 for ²H, −25.58 for ¹⁷O, 772 for ¹¹⁵In, 107 for ⁷¹Ga and 122 for ⁶⁷Zn, in mb (Pyykkö, Mol. Phys. 116, 1328, 2018), the last good to 8%. The cores are frozen, so their polarisation is left out. The atoms described are any H, any hydroxyl's O, the nearest metal to any H on metal and, where electrons are trapped, the nearby metal or pair of metals whose spheres gain most s electrons in r²SCAN. Beside an H, those must also match the metals that hold the electrons in our DFT code. If that leaves no O or no metal, the most changed one is added, which is that within 4 Å whose 1s level the defect moves most, up or down. In, Ga and Zn count as bonded to O within 2.65, 2.35 and 2.5 Å, and to H within 2.45, 2.2 and 2.25, and H to O within 1.3.", "film's_making": "The film is modelled by 7 cubic, periodic and stoichiometric cells of 156 atoms, with no surface and no hydrogen of their own. A learned potential cooled each from a melt, at 30 K/ps from 1,900 to 700 K, at no pressure. Most compositions were cooled more slowly, but those like this one then tend to crystallise. 1 more of this film's cells was dropped for beginning to crystallise. r²SCAN relaxed the cells to zero pressure, though a cube keeps a shear stress of about 1 GPa, and aged them: it put a vacancy (neutral, and +2) or a proton at each O, or a hydride beside each metal atom, relaxed, undid that and relaxed again, and kept any form that was over 0.04 eV lower with no O–O or metal–metal bond. A wider search can still find lower ones. A sputtered or ALD film isn't made so, and its structure may differ.", "known_errors": "Against PySCF's r²SCAN with all electrons in 11 small molecules, the gradients at In, Ga and Zn were on average 10 to 12% too small with the usual potentials, and 2 to 4% with semicore ones, which free the next s and p shells. With either they were about 4% too small at O, and 3% too large at H. In four cells of amorphous InGaZnO₄, semicore potentials raised In's by 10%, Ga's by 9% and Zn's by 4%. No value here is corrected for that. In five defects' cells with the usual potentials, a cutoff of 600 eV or four k-points moved an element's in r²SCAN by under 1% on average. No larger cell was tried, and no second code has repeated a film.", "lab_check": "Against seven measured couplings of Zn, Ga and O in crystalline oxides and hydroxides, r²SCAN's median miss was 20%, which misses our bar of 15%, LAK's 20% and HSE06's 18%. r²SCAN's were 20 to 26% too small at three Ga, 43% at the one Zn, and up to 17% too large at three O. With semicore potentials, which we tried afterwards, its median miss was 18%. We found none at In or H, or in a film.", "series": "Quadrupole couplings: oxygen vacancies in amorphous Ga–Zn oxide (Ga:Zn = 1:2)", "cell": {"name": "cell 6, site 126", "atoms_with_no_defect": "Ga24 Zn48 O84", "side_Å": 12.54, "film's_density_g/cm³": 5.14}, "charge": "0", "metals_about_the_vacant_site_in_the_perfect_film": "GaZn3", "atoms_within_4_Å_of_the_defect_or_described_below,_by_their_numbers_in_this_cell,_xyz_in_Å": "the vacant site: 0.00 0.00 0.00; Zn 62: -1.19 0.45 -0.64; Ga 13: 1.31 0.62 -0.82; Zn 59: 0.66 -1.83 -0.06; Zn 63: -0.60 1.06 2.04; O 101: 2.39 -0.74 0.03; O 136: -2.14 1.33 0.81; O 120: -2.09 -1.19 -1.21; O 153: -0.64 1.97 -1.86; O 116: 0.99 0.22 2.62; O 103: 2.13 2.23 -0.34; O 112: 1.80 0.27 -2.63; Zn 27: 2.80 -0.17 1.87; O 111: 1.07 -2.68 -1.76; O 132: 0.71 -2.99 1.47; Zn 39: 0.09 1.14 -3.41; O 105: -0.33 3.07 2.08; Zn 38: 1.39 3.38 1.07; Zn 57: 0.90 -1.66 3.34; Zn 30: -1.82 -1.66 -3.04; O 118: -1.98 0.47 3.40; Zn 25: -3.45 0.41 1.96", "nuclei": [{"nucleus": "¹⁷O of atom 136", "is": "the most changed O within 4 Å", "neighbours_(and_how_many_O_each_metal_has)": "Zn at 1.95 Å (3 O), Zn at 1.96 Å (4 O), Zn at 1.98 Å (5 O), Zn at 1.99 Å (4 O)", "from_the_defect_Å": 2.65, "in_the_perfect_film": "Zn at 1.92 Å (4 O), Zn at 1.93 Å (4 O), Zn at 1.95 Å (5 O), Zn at 2.07 Å (5 O)", "moved_from_there_Å": 0.19, "in_the_perfect_film_in_r²SCAN": {"C_Q_MHz": -1.55, "η": 0.9}, "C_Q_MHz": {"r²SCAN": -2.52, "LAK": -2.36, "HSE06": -2.56}, "η": {"r²SCAN": 0.33, "LAK": 0.3, "HSE06": 0.35}}, {"nucleus": "⁷¹Ga of atom 13", "is": "a metal with a share of the trapped electrons", "neighbours": "O at 1.87, 1.91 and 1.93 Å; nearest metal Zn at 2.51 Å", "from_the_defect_Å": 1.66, "in_the_perfect_film": "O at 1.84, 1.85, 1.87 and 1.90 Å; nearest metal Zn at 2.79 Å", "moved_from_there_Å": 0.2, "s_electrons_gained_in_r²SCAN": 0.09, "in_the_perfect_film_in_r²SCAN": {"C_Q_MHz": 17.8, "η": 0.66}, "C_Q_MHz": {"r²SCAN": -15.1, "LAK": -16.3, "HSE06": -16.3}, "η": {"r²SCAN": 0.52, "LAK": 0.51, "HSE06": 0.51}}, {"nucleus": "⁶⁷Zn of atom 62", "is": "a metal with a share of the trapped electrons", "neighbours": "O at 1.95, 1.95 and 2.02 Å; nearest metal Ga at 2.51 Å", "from_the_defect_Å": 1.42, "in_the_perfect_film": "O at 1.92, 1.93, 1.97 and 2.02 Å; nearest metal Zn at 2.93 Å", "moved_from_there_Å": 0.6, "s_electrons_gained_in_r²SCAN": 0.05, "in_the_perfect_film_in_r²SCAN": {"C_Q_MHz": 17.4, "η": 0.76}, "C_Q_MHz": {"r²SCAN": 17.6, "LAK": 17.6, "HSE06": 17.5}, "η": {"r²SCAN": 0.37, "LAK": 0.32, "HSE06": 0.3}}], "other_atoms_within_4_Å": {"columns": "the atom (and its neighbours), its distance from the defect in Å, C_Q in MHz in the perfect film in r²SCAN, the same here in r²SCAN, LAK and HSE06, and η here in r²SCAN", "rows": ["Zn 59 (3 O, was 4 O) 1.95 27.2 21.2 21.3 21.4 0.79", "Zn 63 (4 O, was 5 O) 2.38 -22.0 -26.2 -26.7 -27.7 0.83", "O 101 (GaZn3) 2.51 -2.77 -2.15 -2.03 -2.19 0.92", "O 120 (GaZn2) 2.69 4.60 4.11 3.78 4.29 0.42", "O 153 (GaZn2) 2.78 3.79 4.76 4.44 4.92 0.77", "O 116 (Zn4) 2.81 -0.87 -1.73 -1.60 -1.77 0.36", "O 103 (GaZn2) 3.10 4.32 4.57 4.34 4.71 0.19", "O 112 (GaZn3) 3.20 -3.68 -3.64 -3.48 -3.71 0.55", "Zn 27 (4 O) 3.37 -13.6 -13.4 -13.6 -13.8 0.74", "O 111 (GaZn2) 3.38 4.84 4.76 4.41 4.97 0.47", "O 132 (Zn4) 3.41 3.86 3.88 3.65 3.96 0.48", "Zn 39 (4 O) 3.59 22.1 22.4 22.9 22.8 0.43", "O 105 (Zn4) 3.72 2.87 2.20 2.14 2.23 0.56", "Zn 38 (4 O) 3.81 -10.8 -11.4 -11.6 -11.8 0.33", "Zn 57 (5 O) 3.84 -22.5 -23.5 -24.0 -24.3 0.44", "Zn 30 (4 O) 3.91 23.5 23.0 23.5 23.4 0.22", "O 118 (GaZn3) 3.97 2.81 2.76 2.61 2.88 0.86", "Zn 25 (5 O) 3.99 15.4 -14.9 -15.2 -15.5 0.82"]}, "run_times": ["r²SCAN ground state, with core levels and field gradients, in VASP, 2 runs (155 to 156 atoms): 419 to 522 s each on 16 vCPUs (AMD EPYC, Intel Xeon).", "LAK ground state, with core levels and field gradients, in VASP (155 atoms): 541 s on 16 vCPUs (AMD EPYC).", "HSE06 ground state, with core levels and field gradients, in VASP (155 atoms): 3,528 s on 16 vCPUs (AMD EPYC)."]}